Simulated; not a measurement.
{"formula": "Sc6In3Ga", "space_group": "P2_1/m", "property": "Bader charges", "method": {"name": "r²SCAN, with Bader's analysis of the density", "program": "our DFT code", "known_error": "In our tests on over 100 crystals, our DFT code's and VASP's mean charges of an element differed by 0.01 e in the median, and by about 0.3 e at most, in perchlorates, where our DFT code's match a calculation with all the electrons."}, "notes": ["Sites are numbered by element in the order of the structure's list, and are given only where an element's atoms differ by 0.05 e or more.", "A Bader charge is not an oxidation state: in a salt it's usually smaller, and in an alloy it also counts how the atoms share the space.", "Our own script averages the atoms' charges, and gives any maximum of the density on a bond between two like atoms of a non-metal or metalloid to those atoms.", "Electrons between the atoms, as in an electride, count as an atom's unless the density has a maximum there.", "The remaining notes are on the crystal's structure and ground state.", "r²SCAN can give a metal moments that are too large, or that the real one lacks, and can choose the wrong order."], "values": {"mean_charges_e": {"Sc": 1.22, "In": -1.71, "Ga": -2.21}, "charges_of_unlike_sites_e": {"Sc1": 1.31, "Sc2": 1.29, "Sc3": 1.0, "Sc4": 1.23, "Sc5": 1.27, "Sc6": 1.25, "In1": -1.54, "In2": -2.15, "In3": -1.45}, "mean_basin_volumes_Å3": {"Sc": 14.2, "In": 34.3, "Ga": 32.8}}, "structure": {"cell": {"a": 8.823, "b": 4.88, "c": 10.607, "beta": 104.58}, "sites": [["Sc", "2e", 0.0476, 0.25, 0.413], ["Sc", "2e", 0.2739, 0.25, 0.0017], ["Sc", "2e", 0.3638, 0.25, 0.3099], ["Sc", "2e", 0.4089, 0.25, 0.6157], ["Sc", "2e", 0.6479, 0.25, 0.1835], ["Sc", "2e", 0.8395, 0.25, 0.8186], ["In", "2e", 0.1267, 0.25, 0.7137], ["In", "2e", 0.7203, 0.25, 0.5229], ["In", "2e", 0.9702, 0.25, 0.1122], ["Ga", "2e", 0.5543, 0.25, 0.8832]], "relaxed_in": "r²SCAN", "starting_structure": "a calculated one from the Alexandria database"}, "ground_state": {"method": "r²SCAN", "program": "our DFT code", "energy_above_hull_meV_per_atom": 70, "magnetic_order": "ferromagnetic"}, "run_times": {"this_property": ["Our DFT code, r²SCAN single point with Bader charges (20 atoms, 200 k-points, spin-polarised): 3.1 min on 16 vCPUs (Intel Xeon)."]}}